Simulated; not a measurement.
{"formula": "Li14Mn2S9", "space_group": "P-3", "property": "magnetic ground state among collinear orders", "method": {"name": "r²SCAN", "program": "dft", "known_error": "On insulators without a U in our tests, it told rightly whether a magnet has a net moment or is an antiferromagnet in 124 of 135, missed measured ordered moments by 0.4 μB on average, and gave an order to 9 of 22 that really have none. Its competing phases and elements may have used any of our builds. Put on one zero, their energies agreed within 0.13 meV per atom in nine of ten, but about one magnetic run in fifty ended in another state."}, "notes": ["The moments are spins alone, and a site's is that within a sphere whose radius is about 0.4 of its atom's shortest bond.", "A label such as S2 counts that element's sites, in the structure's order."], "caution": "Some of these results are doubtful; see the notes after them.", "structure": {"cell": {"a": 7.04, "c": 9.873}, "sites": [["Li", "2c", 0, 0, 0.2511], ["Li", "6g", 0.0229, 0.3467, 0.0891], ["Li", "6g", 0.0386, 0.6773, 0.4111], ["Mn", "2d", "1/3", "2/3", 0.7441], ["S", "1a", 0, 0, 0], ["S", "2d", "1/3", "2/3", 0.986], ["S", "6g", 0.0258, 0.6883, 0.6616]], "relaxed_in": "r²SCAN", "starting_structure": "a calculated one from the Materials Project"}, "values": {"magnetic_order": "antiferromagnetic", "kind_of_order_is_decided_in_this_method": true, "net_moment_μB_per_formula_unit": 0.0, "site_moments_μB": {"Mn": [4.11, -4.11], "S2": [0.05, -0.05], "S3": [0.05, -0.05]}, "list_of_orders": [{"order": "the ground state's order (spins opposed in 2/3 of the Mn–Mn pairs at 6.31 Å and 1/3 at 6.49 Å)", "energy_meV_per_magnetic_atom": -1.5}, {"order": "spins opposed in 2/3 of the Mn–Mn pairs at 6.31 Å and 2/3 at 6.49 Å", "energy_meV_per_magnetic_atom": -1.4}, {"order": "spins opposed in 1/3 of the Mn–Mn pairs at 6.31 Å and 1/3 at 6.49 Å", "energy_meV_per_magnetic_atom": -1.2}, {"order": "spins opposed in all of the Mn–Mn pairs at 6.31 Å and none at 6.49 Å", "energy_meV_per_magnetic_atom": -1.1}, {"order": "parallel spins", "energy_meV_per_magnetic_atom": 0}]}, "ground_state": {"method": "r²SCAN", "program": "dft", "energy_above_hull_meV_per_atom": 15}, "notes_on_the_results": {"notes": ["By their coarse meshes of k-points, the list's energies can be several meV off.", "Spins are opposed in 2/3 of the Mn–Mn pairs at 6.31 Å and in 1/3 at 6.49 Å. The spins form (011) layers 0.9 to 4.3 Å apart, two up and two down. With its spins parallel, the net moment is 10.00 μB per formula unit, which counts the spin outside the spheres too.", "This is the lowest state found from eight collinear starts. The list's distances and energies, per Mn, are from rougher runs with fewer k-points, on the structure relaxed from parallel spins. With the full k-points, and relaxed only where that promised a gain, this state lies 1.4 meV per Mn below parallel spins. Relaxing this order promised next to no gain, so its structure is the one to which the parallel start relaxed. The list leaves out further states, from −1.1 up.", "Without a U, the gap in r²SCAN of a compound with moments on an open d shell can be several times too narrow."]}}